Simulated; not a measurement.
{"material": "amorphous Al₀.₉Zn₀.₁O₁.₄₅ on monolayer WS₂", "family": "amorphous insulators on monolayer channels", "design": {"channel": "WS2", "host": "Al", "guest": "Zn", "share": 0.1, "nitrogen": 0}, "what": "one periodic stack of amorphous Al₀.₉Zn₀.₁O₁.₄₅ and monolayer WS₂, with two interfaces", "formula": "Al50W12Zn6H8O85S24", "method": "A stack is periodic, with one perfect trigonal prismatic sheet of 12 formula units between the two faces of a film of the insulator. The film was melted and quenched alone by the learned potential PET-MAD, with every mass set to 25 u, and four hydrogens on each face, which extra anions balance (two H₂O in an oxide). Restraints kept it within 21 Å, the anions apart, and each hydrogen on an anion near its face. That potential, with D3's dispersion, laid the sheet on the film and set the stack's height. Then r²SCAN+rVV10 relaxed its atoms for up to about eight steps at Γ, and r²SCAN at one other k-point lined up the sheet and the film's middle by the potentials at their atoms. The insulator's edges are medians over 6 cells of the glass alone, which PET-MAD quenched and r²SCAN relaxed. They are from PBE0 with 1/ε∞ of exact exchange, in one snapshot of PET-MAD's zero-point and 300 K vibrations. The sheet is cut from the 2H crystal, as r²SCAN+rVV10 relaxes that. Its edges are the free sheet's in HSE06, each moved as spin–orbit coupling moves r²SCAN's. The code is our DFT code, but for the crystal, the spin–orbit shifts and the glass's ε∞, which are VASP's.", "check_against_measurements": {"summary": "This method failed its check, against 20 barriers for holes by photoemission on MoS₂ and WS₂ of one or more layers. A change of insulator was 1.31 eV off (root mean square), where 0.5 was allowed and predicting no change gives 1.28. The values were 1.0 eV off, and the worst, one each of TiO₂ and ZnO, 2.5 eV. Three changes of channel on silica were 0.95 eV off, against 0.57. Six conduction edges by internal photoemission were from 0.4 eV too low to 1.4 eV too high. These figures are from before hydrogen was tethered to the anions in the melt. The channel's gap, which the barrier for electrons subtracts, is unchecked, as are the density, the permittivity and the bonds.", "properties": {}}, "caveats": ["The barriers rest on the dipoles of the film's faces, which the potential and the assumed amount of hydrogen set, and the standard errors leave that out. The potential feels no long-range field, and nothing keeps a film unpolarised. So a stack's barriers are for the film's middle, between faces whose own can differ by 2 eV. An insulator that is grown on a sheet may meet it quite differently, and its screening of the sheet's gap isn't included.", "A stack has a gap if r²SCAN gives it over 0.3 eV at its one k-point. The others are averaged in, and the mean is unsound if they are the majority.", "By our own rule, a cell is partly crystallised if its cations' strongest Bragg peak is over half a perfect crystal's. Glassy ones have 0.15 to 0.4 of it, and some lie between.", "The hybrid's gaps of these glasses can miss those of real films by about 2 eV either way. Silica's is 9.9 eV against a measured 8.9 (Afanas'ev and Stesmans, 2000).", "The quick quench leaves defects in some films, such as molecules of water, or silicon with under four anions."], "against_photoemission": "This very pair wasn't compared. In the check's Al₂O₃ on monolayer WS₂, the barrier for holes is 0.32 eV above one group's measured value. This design may miss by another amount.", "this_stack": {"electron_barrier_ev": 2.244, "hole_barrier_ev": 2.485, "r2scan_gap_at_one_k_point_ev": 2.341}, "mean_of_all_stacks": {"electron_barrier_ev": 1.627, "hole_barrier_ev": 3.103, "percent_with_a_gap": 100.0}, "partly_crystallised": false, "strongest_bragg_peak_of_the_cations": 0.184, "closest_pair_across_without_hydrogen": {"atoms": "S–O", "angstrom": 2.88}, "hydrogens_on_no_anion": 0, "quench_ps": 15.0, "structure_from_learned_potential": {"lattice_angstrom": [[10.97, 0.0, 0.0], [-5.485, 9.5, 0.0], [0.0, 0.0, 25.941]], "sites_fractional": [["W", 0.1509, 0.6407, 0.0658], ["S", 0.8177, 0.3074, 0.0058], ["S", 0.8175, 0.3071, 0.1261], ["W", 0.3187, 0.9743, 0.0656], ["S", 0.9829, 0.6387, 0.0061], ["S", 0.9842, 0.6407, 0.126], ["W", 0.1508, 0.1412, 0.0655], ["S", 0.8176, 0.807, 0.0055], ["S", 0.8175, 0.8072, 0.1258], ["W", 0.3172, 0.4737, 0.0649], ["S", 0.9839, 0.1404, 0.0057], ["S", 0.9851, 0.141, 0.1261], ["W", 0.4845, 0.8076, 0.0653], ["S", 0.15, 0.4742, 0.0057], ["S", 0.1516, 0.4742, 0.1256], ["W", 0.4833, 0.3064, 0.066], ["S", 0.151, 0.9734, 0.0058], ["S", 0.1505, 0.9732, 0.1249], ["W", 0.6509, 0.6404, 0.0656], ["S", 0.3179, 0.3068, 0.0052], ["S", 0.3173, 0.3087, 0.1254], ["W", 0.8177, 0.9742, 0.0658], ["S", 0.4848, 0.6406, 0.0052], ["S", 0.4837, 0.64, 0.1251], ["W", 0.6503, 0.1405, 0.0658], ["S", 0.3173, 0.807, 0.0053], ["S", 0.3179, 0.8077, 0.1256], ["W", 0.8168, 0.4731, 0.0662], ["S", 0.4842, 0.1409, 0.0055], ["S", 0.4833, 0.1406, 0.1262], ["W", 0.9833, 0.8061, 0.0656], ["S", 0.6501, 0.4727, 0.0061], ["S", 0.6499, 0.4739, 0.1261], ["W", 0.984, 0.3067, 0.0658], ["S", 0.6514, 0.9745, 0.0055], ["S", 0.6502, 0.9738, 0.1259], ["Al", 0.1554, 0.1364, 0.4447], ["O", 0.0692, 0.3563, 0.6345], ["Al", 0.8608, 0.4996, 0.7586], ["O", 0.3329, 0.8508, 0.7478], ["O", 0.3621, 0.7406, 0.4443], ["Al", 0.5425, 0.3066, 0.7168], ["O", 0.3912, 0.1443, 0.7212], ["O", 0.1286, 0.5142, 0.4917], ["O", 0.9898, 0.8347, 0.8312], ["Al", 0.2342, 0.7137, 0.5116], ["O", 0.6043, 0.4074, 0.6592], ["Al", 0.9797, 0.5219, 0.4711], ["O", 0.2412, 0.9061, 0.6445], ["O", 0.1387, 0.9356, 0.2937], ["O", 0.1283, 0.2312, 0.7153], ["O", 0.6902, 0.6665, 0.67], ["O", 0.1824, 0.9848, 0.4474], ["Al", 0.8024, 0.8574, 0.4196], ["O", 0.8472, 0.866, 0.7453], ["Al", 0.2196, 0.4222, 0.4921], ["Al", 0.9356, 0.5968, 0.574], ["O", 0.9629, 0.564, 0.3063], ["O", 0.4305, 0.7995, 0.8427], ["O", 0.2896, 0.1591, 0.2244], ["Al", 0.1348, 0.9781, 0.6186], ["Zn", 0.0259, 0.0052, 0.3184], ["O", 0.08, 0.7058, 0.476], ["O", 0.2861, 0.5564, 0.7615], ["O", 0.3095, 0.9876, 0.8361], ["O", 0.5031, 0.3699, 0.5296], ["Al", 0.3321, 0.2531, 0.5609], ["O", 0.5834, 0.0651, 0.7929], ["O", 0.3306, 0.6837, 0.5639], ["Al", 0.7822, 0.5589, 0.654], ["Al", 0.7759, 0.7948, 0.6172], ["Al", 0.496, 0.0535, 0.5366], ["Al", 0.4192, 0.9332, 0.8101], ["Al", 0.6481, 0.8581, 0.5419], ["O", 0.8444, 0.9013, 0.3529], ["Al", 0.542, 0.7552, 0.815], ["O", 0.7391, 0.2738, 0.3353], ["Al", 0.2922, 0.9593, 0.7099], ["O", 0.4761, 0.4291, 0.7358], ["O", 0.7019, 0.3294, 0.7441], ["Al", 0.0136, 0.2378, 0.3915], ["O", 0.2188, 0.177, 0.6198], ["Al", 0.3155, 0.2863, 0.3577], ["Al", 0.2574, 0.7488, 0.6199], ["O", 0.6441, 0.9694, 0.3065], ["O", 0.6019, 0.0912, 0.6782], ["O", 0.888, 0.482, 0.411], ["O", 0.6238, 0.1981, 0.5047], ["Al", 0.6626, 0.3679, 0.509], ["O", 0.402, 0.5239, 0.4652], ["O", 0.1383, 0.0778, 0.8885], ["O", 0.4055, 0.9813, 0.2672], ["O", 0.1174, 0.688, 0.5728], ["O", 0.0559, 0.3289, 0.8078], ["Al", 0.7717, 0.5543, 0.4048], ["O", 0.1147, 0.284, 0.4492], ["O", 0.719, 0.8014, 0.8375], ["Al", 0.7449, 0.8883, 0.2992], ["Al", 0.4619, 0.8704, 0.2861], ["O", 0.4593, 0.7522, 0.2386], ["Al", 0.528, 0.516, 0.6751], ["O", 0.9565, 0.0016, 0.4499], ["O", 0.6461, 0.459, 0.4522], ["Al", 0.7225, 0.9066, 0.7195], ["Al", 0.5626, 0.5906, 0.3404], ["Al", 0.0287, 0.4713, 0.6635], ["Al", 0.3963, 0.5752, 0.5844], ["O", 0.7885, 0.6213, 0.8949], ["O", 0.835, 0.1362, 0.3895], ["O", 0.9935, 0.0851, 0.81], ["O", 0.6096, 0.7033, 0.3941], ["O", 0.551, 0.7835, 0.746], ["Al", 0.3103, 0.0645, 0.274], ["O", 0.8209, 0.6556, 0.5939], ["Al", 0.3582, 0.7205, 0.7162], ["O", 0.3646, 0.742, 0.3355], ["O", 0.2765, 0.2863, 0.8099], ["Al", 0.6793, 0.6188, 0.8411], ["O", 0.8501, 0.4799, 0.5201], ["Al", 0.9878, 0.196, 0.7584], ["O", 0.3501, 0.2738, 0.4233], ["O", 0.8101, 0.0958, 0.739], ["Al", 0.6753, 0.1479, 0.7392], ["Al", 0.6781, 0.0949, 0.3593], ["Al", 0.3566, 0.8416, 0.391], ["O", 0.7806, 0.5659, 0.8063], ["O", 0.4266, 0.8068, 0.6543], ["O", 0.393, 0.2107, 0.32], ["O", 0.9638, 0.8879, 0.6485], ["O", 0.578, 0.6964, 0.5771], ["O", 0.0906, 0.9189, 0.5549], ["Zn", 0.5878, 0.3041, 0.3291], ["O", 0.8937, 0.6362, 0.7118], ["O", 0.09, 0.7588, 0.8958], ["O", 0.504, 0.5726, 0.8261], ["Zn", 0.0837, 0.7506, 0.3123], ["O", 0.8178, 0.917, 0.5643], ["O", 0.7145, 0.9112, 0.6533], ["Al", 0.1545, 0.9328, 0.8642], ["Al", 0.1857, 0.3045, 0.6519], ["O", 0.8823, 0.7363, 0.4191], ["O", 0.582, 0.9695, 0.5686], ["O", 0.1313, 0.9419, 0.7338], ["O", 0.0594, 0.397, 0.357], ["Zn", 0.2466, 0.5449, 0.3412], ["Al", 0.4681, 0.4057, 0.4657], ["Al", 0.0734, 0.8115, 0.4276], ["O", 0.3784, 0.4658, 0.3403], ["O", 0.1895, 0.632, 0.6749], ["Al", 0.3714, 0.4535, 0.7827], ["O", 0.3693, 0.48, 0.6461], ["O", 0.6578, 0.8326, 0.4746], ["Al", 0.1246, 0.2271, 0.8496], ["O", 0.1794, 0.7991, 0.3802], ["O", 0.5077, 0.0052, 0.3841], ["O", 0.8907, 0.9813, 0.2586], ["O", 0.6242, 0.7045, 0.2857], ["Al", 0.9129, 0.4253, 0.347], ["O", 0.8959, 0.4909, 0.6314], ["O", 0.0083, 0.5684, 0.8103], ["O", 0.9749, 0.4306, 0.7299], ["O", 0.2908, 0.4068, 0.5525], ["O", 0.1399, 0.3095, 0.908], ["O", 0.3365, 0.9068, 0.5113], ["Al", 0.1028, 0.4917, 0.7806], ["O", 0.2102, 0.1605, 0.5108], ["Al", 0.24, 0.0015, 0.5145], ["Zn", 0.2278, 0.1462, 0.7536], ["O", 0.127, 0.1734, 0.3641], ["O", 0.3788, 0.112, 0.5615], ["Al", 0.9618, 0.824, 0.7108], ["Al", 0.4995, 0.703, 0.4445], ["Al", 0.5869, 0.9591, 0.6381], ["O", 0.66, 0.5037, 0.3497], ["Al", 0.8879, 0.9052, 0.8105], ["Al", 0.9412, 0.6572, 0.849], ["Zn", 0.9695, 0.974, 0.5215], ["H", 0.2201, 0.1031, 0.1992], ["H", 0.905, 0.9841, 0.2221], ["H", 0.5499, 0.7046, 0.2603], ["H", 0.46, 0.7693, 0.2023], ["H", 0.1572, 0.7323, 0.9072], ["H", 0.1228, 0.3866, 0.9096], ["H", 0.1822, 0.1207, 0.9208], ["H", 0.8026, 0.672, 0.9269]]}, "structure_after_r2scan": {"lattice_angstrom": [[10.97, 0.0, 0.0], [-5.485, 9.5, 0.0], [0.0, 0.0, 25.941]], "sites_fractional": [["W", 0.1257, 0.6187, 0.067], ["S", 0.7923, 0.2852, 0.006], ["S", 0.7923, 0.2844, 0.1272], ["W", 0.2935, 0.9522, 0.0668], ["S", 0.9583, 0.6168, 0.0066], ["S", 0.9588, 0.6182, 0.1276], ["W", 0.1263, 0.1189, 0.0663], ["S", 0.7928, 0.7849, 0.0059], ["S", 0.7918, 0.7844, 0.1269], ["W", 0.2923, 0.4517, 0.0653], ["S", 0.9591, 0.1185, 0.0059], ["S", 0.9595, 0.1184, 0.1269], ["W", 0.4595, 0.7849, 0.0661], ["S", 0.1247, 0.453, 0.0061], ["S", 0.1267, 0.4516, 0.1268], ["W", 0.4586, 0.2844, 0.0666], ["S", 0.1262, 0.951, 0.0064], ["S", 0.1253, 0.9511, 0.1266], ["W", 0.6255, 0.6177, 0.0662], ["S", 0.2931, 0.2843, 0.0054], ["S", 0.2925, 0.2871, 0.1262], ["W", 0.7927, 0.9518, 0.0663], ["S", 0.4598, 0.6189, 0.0052], ["S", 0.4585, 0.6167, 0.1261], ["W", 0.6255, 0.1184, 0.0664], ["S", 0.2924, 0.7851, 0.0061], ["S", 0.2932, 0.7854, 0.1271], ["W", 0.7922, 0.4511, 0.067], ["S", 0.459, 0.1182, 0.0059], ["S", 0.4594, 0.1188, 0.1274], ["W", 0.9587, 0.784, 0.0666], ["S", 0.6256, 0.4504, 0.0062], ["S", 0.625, 0.4514, 0.1272], ["W", 0.9591, 0.2851, 0.0664], ["S", 0.6261, 0.9521, 0.0058], ["S", 0.6264, 0.9521, 0.1268], ["Al", 0.164, 0.1429, 0.444], ["O", 0.0737, 0.3594, 0.6342], ["Al", 0.8657, 0.5038, 0.7582], ["O", 0.3379, 0.8551, 0.7485], ["O", 0.3721, 0.7474, 0.4424], ["Al", 0.5469, 0.3097, 0.7164], ["O", 0.3953, 0.148, 0.7216], ["O", 0.136, 0.5211, 0.4916], ["O", 0.9947, 0.838, 0.8317], ["Al", 0.2375, 0.7188, 0.513], ["O", 0.6086, 0.4113, 0.6589], ["Al", 0.9869, 0.5281, 0.4706], ["O", 0.2461, 0.911, 0.6449], ["O", 0.1472, 0.9412, 0.2955], ["O", 0.1343, 0.2358, 0.7155], ["O", 0.6957, 0.6703, 0.6698], ["O", 0.1901, 0.9909, 0.447], ["Al", 0.8109, 0.8628, 0.4191], ["O", 0.8522, 0.8694, 0.7454], ["Al", 0.2275, 0.4291, 0.4916], ["Al", 0.9406, 0.6006, 0.5739], ["O", 0.9733, 0.5691, 0.3048], ["O", 0.4387, 0.8056, 0.8436], ["O", 0.279, 0.15, 0.2226], ["Al", 0.1408, 0.9838, 0.6185], ["Zn", 0.034, 0.0117, 0.3189], ["O", 0.086, 0.7118, 0.4763], ["O", 0.2914, 0.5606, 0.7616], ["O", 0.3158, 0.99, 0.8381], ["O", 0.5109, 0.3759, 0.529], ["Al", 0.3404, 0.2598, 0.5607], ["O", 0.5886, 0.0714, 0.793], ["O", 0.3355, 0.6886, 0.5645], ["Al", 0.787, 0.5628, 0.6536], ["Al", 0.7818, 0.7997, 0.617], ["Al", 0.5026, 0.0585, 0.5365], ["Al", 0.4259, 0.9381, 0.8108], ["Al", 0.6556, 0.8641, 0.5416], ["O", 0.8519, 0.9053, 0.3523], ["Al", 0.547, 0.7583, 0.8153], ["O", 0.7468, 0.2816, 0.3344], ["Al", 0.2967, 0.9631, 0.7105], ["O", 0.48, 0.4321, 0.7356], ["O", 0.7066, 0.3342, 0.7439], ["Al", 0.0218, 0.245, 0.3913], ["O", 0.2253, 0.1828, 0.6194], ["Al", 0.3234, 0.2944, 0.3566], ["Al", 0.2629, 0.7534, 0.6205], ["O", 0.6539, 0.979, 0.3054], ["O", 0.6094, 0.0969, 0.6783], ["O", 0.8962, 0.4894, 0.4101], ["O", 0.6296, 0.2023, 0.5041], ["Al", 0.6694, 0.3726, 0.5082], ["O", 0.4096, 0.5295, 0.4645], ["O", 0.1433, 0.0802, 0.8888], ["O", 0.4174, 0.9941, 0.2655], ["O", 0.1225, 0.6935, 0.5734], ["O", 0.0618, 0.3328, 0.8077], ["Al", 0.7786, 0.5603, 0.4041], ["O", 0.1235, 0.2908, 0.4487], ["O", 0.7244, 0.8047, 0.8376], ["Al", 0.7541, 0.8972, 0.2988], ["Al", 0.4712, 0.8813, 0.2853], ["O", 0.469, 0.7646, 0.2372], ["Al", 0.533, 0.5204, 0.6752], ["O", 0.9645, 0.0087, 0.4491], ["O", 0.6531, 0.4629, 0.4512], ["Al", 0.7279, 0.9106, 0.7196], ["Al", 0.5707, 0.5978, 0.3397], ["Al", 0.0333, 0.4744, 0.6632], ["Al", 0.4026, 0.5806, 0.5843], ["O", 0.7914, 0.6216, 0.8944], ["O", 0.8432, 0.144, 0.3884], ["O", 0.9994, 0.0883, 0.8097], ["O", 0.6184, 0.7094, 0.3937], ["O", 0.5563, 0.7881, 0.7464], ["Al", 0.3159, 0.0698, 0.2738], ["O", 0.8267, 0.6602, 0.5936], ["Al", 0.3638, 0.7254, 0.7164], ["O", 0.3719, 0.7511, 0.3337], ["O", 0.2818, 0.2902, 0.8108], ["Al", 0.6841, 0.6219, 0.8405], ["O", 0.8567, 0.4848, 0.5196], ["Al", 0.9932, 0.1998, 0.7583], ["O", 0.3587, 0.2798, 0.4219], ["O", 0.8155, 0.0994, 0.7394], ["Al", 0.6818, 0.1534, 0.7394], ["Al", 0.6863, 0.1035, 0.3584], ["Al", 0.3647, 0.8487, 0.3901], ["O", 0.7866, 0.5712, 0.8054], ["O", 0.4323, 0.8125, 0.6548], ["O", 0.4002, 0.2206, 0.3174], ["O", 0.9701, 0.8929, 0.6487], ["O", 0.5842, 0.7025, 0.577], ["O", 0.0979, 0.9269, 0.5547], ["Zn", 0.5945, 0.3103, 0.3282], ["O", 0.8997, 0.6408, 0.7112], ["O", 0.0944, 0.7597, 0.8961], ["O", 0.5086, 0.5758, 0.8261], ["Zn", 0.0925, 0.7553, 0.3119], ["O", 0.8249, 0.9225, 0.5644], ["O", 0.7198, 0.915, 0.6534], ["Al", 0.1589, 0.9346, 0.8647], ["Al", 0.191, 0.3089, 0.6518], ["O", 0.8898, 0.7419, 0.4186], ["O", 0.5884, 0.9744, 0.5686], ["O", 0.136, 0.9451, 0.7348], ["O", 0.0685, 0.4047, 0.357], ["Zn", 0.2549, 0.5541, 0.3415], ["Al", 0.4754, 0.4108, 0.4648], ["Al", 0.0809, 0.8174, 0.4275], ["O", 0.3862, 0.4741, 0.3398], ["O", 0.1942, 0.6354, 0.675], ["Al", 0.3759, 0.4566, 0.7828], ["O", 0.3745, 0.4848, 0.6459], ["O", 0.6661, 0.8385, 0.4743], ["Al", 0.1285, 0.2295, 0.8498], ["O", 0.1862, 0.803, 0.3804], ["O", 0.5146, 0.0134, 0.3819], ["O", 0.9003, 0.9867, 0.2578], ["O", 0.632, 0.7133, 0.2854], ["Al", 0.9214, 0.4317, 0.3463], ["O", 0.9002, 0.4938, 0.631], ["O", 0.0131, 0.5717, 0.8101], ["O", 0.9792, 0.434, 0.7296], ["O", 0.2984, 0.4131, 0.5519], ["O", 0.1343, 0.3076, 0.9085], ["O", 0.3425, 0.9116, 0.5112], ["Al", 0.1071, 0.4949, 0.7804], ["O", 0.2205, 0.1685, 0.51], ["Al", 0.2474, 0.0085, 0.5143], ["Zn", 0.2324, 0.1497, 0.7544], ["O", 0.1352, 0.1812, 0.3635], ["O", 0.3865, 0.1179, 0.5617], ["Al", 0.9672, 0.8283, 0.7109], ["Al", 0.508, 0.7091, 0.4439], ["Al", 0.5932, 0.9643, 0.6381], ["O", 0.6677, 0.5101, 0.3488], ["Al", 0.8931, 0.9085, 0.8105], ["Al", 0.9456, 0.6597, 0.8489], ["Zn", 0.977, 0.9829, 0.5212], ["H", 0.1895, 0.0874, 0.2072], ["H", 0.9126, 0.0384, 0.2266], ["H", 0.5593, 0.7134, 0.2599], ["H", 0.4745, 0.7877, 0.2014], ["H", 0.1641, 0.7342, 0.905], ["H", 0.1113, 0.3811, 0.9082], ["H", 0.1882, 0.1244, 0.9208], ["H", 0.8045, 0.6709, 0.9266]]}, "definitions": "The barrier for holes is the channel's valence edge less the insulator's, and that for electrons is the insulator's conduction edge less the channel's. By our own rule, the glass's valence edge passes over one filled level for every 20 anions, which in oxides usually puts it 0.2 to 0.7 eV under the highest, and with nitrogen can put it further. Its conduction edge passes over up to as many empty levels that are spread over fewer than ten atoms.", "run_times": ["r²SCAN and HSE06 on the channel in our DFT code, 2 runs (3 to 12 atoms): 22 to 28 s each on 16 vCPUs (AMD EPYC, Intel Xeon).", "melt, quench and vibrations of the glass with PET-MAD, 6 runs (125 atoms): 2,875 to 2,987 s each on 4 vCPUs (AMD EPYC).", "r²SCAN relaxation of the glass in our DFT code, 6 runs (125 atoms): 141 to 419 s each on 16 vCPUs (AMD EPYC, Intel Xeon).", "levels of the glass in our DFT code, once with HSE06 and twice with dielectric-dependent PBE0, 6 runs (125 atoms): 167 to 326 s each on 16 vCPUs (AMD EPYC, Intel Xeon).", "melt and quench of the film with PET-MAD, 16 runs (149 atoms): 845 to 3,243 s each on 4 vCPUs (AMD EPYC, Intel Xeon).", "relaxation of the sheet on the film with PET-MAD and D3, 16 runs (185 atoms): 452 to 925 s each on 4 vCPUs (AMD EPYC).", "r²SCAN+rVV10 relaxation of the stack in our DFT code, 16 runs (185 atoms): 41 to 260 s each on 16 vCPUs (AMD EPYC, Intel Xeon)."]}